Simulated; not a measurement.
{"formula": "ScAuAl", "space_group": "P-62c", "property": "surface energy and work function", "of": {"face": "(1 1 -2 2)", "terminations": ["Au, with Au at 0.19 Å and Sc at 0.29 Å beneath it as cut", "AuAl, with Sc at 0.47 Å beneath it as cut"]}, "method": {"name": "r²SCAN on a slab", "program": "dft", "known_error": "In our r²SCAN tests, work functions were 0.2 eV too low on average and up to 0.7 (37 faces of 16 crystals), and five elements' mean surface energies within 21% of measurement; compounds' are untested."}, "notes": ["The surface stress is rough: in our test on one face of a metal, it went from 0.8 to 1.9 N/m with the mesh and the thickness.", "The slab's two sides differ, so its energy and stress are their means, and any pair of numbers is in the order of the terminations.", "The slab is bare and stoichiometric. A learned potential (PET-OMat) chose its cut and starting positions, from which r²SCAN relaxed it, with its middle held. A reconstruction may have been missed, and no other thickness was tried.", "The values leave out spin–orbit coupling."], "values": {"mean_surface_energy_J_per_m2": 1.42, "work_function_eV": [3.85, 4.31], "mean_tensile_surface_stress_averaged_over_directions_N_per_m": 1.3, "outer_atoms_move_out_from_slab_middle_A": [{"Au": -0.21}, {"Al": -0.18, "Au": -0.1}]}, "structure": {"cell": {"a": 7.204, "c": 7.366}, "sites": [["Sc", "6h", 0.0132, 0.4111, 0.25], ["Au", "2b", 0, 0, 0.25], ["Au", "4f", "1/3", "2/3", 0.5185], ["Al", "6g", 0.7408, 0, 0]], "relaxed_in": "r²SCAN", "starting_structure": "a calculated one from the Materials Project", "slab": {"atoms": 72, "thickness_A": 10.3, "surface_cell": {"a": 10.3, "b": 12.48, "gamma": 90.0}}}, "ground_state": {"method": "r²SCAN", "program": "dft", "energy_above_hull_meV_per_atom": 0, "magnetic_order": "none"}, "notes_on_the_results": {"notes": ["The cut breaks 14.0 Sc–Al (3.04 to 3.19 Å), 10.9 Sc–Au (2.84 to 2.92 Å), 7.8 Au–Al (2.62 to 2.71 Å), 7.8 Sc–Sc (3.66 to 3.69 Å) and 3.1 Al–Al (3.23 Å) bonds per nm², for the two new faces together.", "Another cut of this face gives 1.49 J/m², as the mean of its two sides."]}, "run_times": {"this_property": ["The learned potential PET-OMat, first guess at the structure, which DFT may not use (18 atoms): 11 s on 4 vCPUs (AMD EPYC).", "The learned potential PET-OMat, screening and relaxations of candidate slabs, 4 runs: from 48 s (at most 112 atoms, 1 face) to 3.8 min (at most 112 atoms, 12 faces) on 16 vCPUs, summing to 7.6 min.", "r²SCAN relaxation in a fixed cell, 4 runs (cell with vacuum): from 33 s (36 atoms, 25 k-points, 6 steps) to 2.9 min (72 atoms, 12 k-points, 5 steps) on 16 vCPUs (AMD EPYC), summing to 6.6 min.", "r²SCAN single point, 7 runs: from 18 s (18 atoms, 576 k-points) to 3.2 min (72 atoms, 30 k-points, cell with vacuum) on 16 vCPUs (AMD EPYC), summing to 9.9 min.", "Together these used 6.4 vCPU-hours.", "These runs were for 4 cuts of its faces together."]}}